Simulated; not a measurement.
{"formula": "SrNi4Si4", "space_group": "P4_2/nmc", "property": "Bader charges", "method": {"name": "r²SCAN, with Bader's analysis of the density", "program": "our DFT code", "known_error": "In our tests on over 100 crystals, our DFT code's and VASP's mean charges of an element differed by 0.01 e in the median, and by about 0.3 e at most, in perchlorates, where our DFT code's match a calculation with all the electrons."}, "notes": ["A Bader charge is not an oxidation state: in a salt it's usually smaller, and in an alloy it also counts how the atoms share the space.", "Our own script averages the atoms' charges, and gives any maximum of the density on a bond between two like atoms of a non-metal or metalloid to those atoms.", "Electrons between the atoms, as in an electride, count as an atom's unless the density has a maximum there."], "values": {"mean_charges_e": {"Sr": 1.34, "Ni": -0.45, "Si": 0.11}, "mean_basin_volumes_Å3": {"Sr": 16.1, "Ni": 13.4, "Si": 14.2}}, "structure": {"origin_choice": 2, "cell": {"a": 5.666, "c": 7.895}, "sites": [["Sr", "2a", 0.75, 0.25, 0.75], ["Ni", "8g", 0.25, 0.021, 0.6304], ["Si", "8g", 0.25, 0.0434, 0.9228]], "relaxed_in": "r²SCAN", "starting_structure": "a calculated one from the Alexandria database"}, "ground_state": {"method": "r²SCAN", "program": "our DFT code", "energy_above_hull_meV_per_atom": 66, "magnetic_order": "none"}, "run_times": {"this_property": ["Our DFT code, r²SCAN single point with Bader charges (18 atoms, 360 k-points): 81 s on 4 vCPUs (Intel Xeon)."]}}